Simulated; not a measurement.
{"formula": "CaMg3SiN4", "space_group": "I4_1/a", "property": "band gap under pressure", "method": {"name": "r²SCAN, from cells of slightly less and more volume with the shape and atoms relaxed, at 0 K", "program": "dft", "known_error": "In our tests of r²SCAN on nine mostly stiff crystals without moments, the gap's dE/d ln V was on average 1.0 eV from the measured one and its dE/dP 7 meV per GPa, though a soft crystal's error per GPa can be many times that."}, "notes": ["The remaining notes are on the crystal's structure and ground state.", "The gap in r²SCAN is typically 20 to 30% too narrow, by our tests."], "structure": {"origin_choice": 2, "cell": {"a": 11.376, "c": 13.413}, "sites": [["Ca", "16f", 0.2255, 0.0148, 0.4037], ["Mg", "16f", 0.0067, 0.3841, 0.3221], ["Mg", "16f", 0.0155, 0.0886, 0.0605], ["Mg", "16f", 0.0294, 0.094, 0.5612], ["Si", "16f", 0.0399, 0.0693, 0.8032], ["N", "16f", 0.0398, 0.3992, 0.9137], ["N", "16f", 0.0539, 0.4289, 0.699], ["N", "16f", 0.0877, 0.4226, 0.1843], ["N", "16f", 0.0992, 0.42, 0.4537]], "relaxed_in": "r²SCAN", "starting_structure": "a measured one from the Crystallography Open Database"}, "values": {"gap_slope_with_pressure_meV_per_GPa": 43.5, "gap_slope_with_log_volume_eV": -5.62, "least_direct_gap_slope_with_log_volume_eV": -6.33, "hydrostatic_bulk_modulus_GPa": 129}, "ground_state": {"method": "r²SCAN", "program": "dft", "energy_above_hull_meV_per_atom": 0, "band_gap_eV": 3.09, "magnetic_order": "none"}, "notes_on_the_results": {"notes": ["With 2% less and more volume (steps of 0.02 in ln V), and the shape and atoms relaxed, the pressure changes by +2.69 and −2.48 GPa, which is a bulk modulus of 129 GPa. Each 1% of volume changes a by 0.34% and c by 0.32%.", "The r²SCAN gap changes by +111 meV when squeezed and by −114 meV when stretched, so dE/d ln V is −5.62 eV and dE/dP is 43.5 meV per GPa.", "The least direct gap changes by +125 meV when squeezed and by −128 meV when stretched, so its dE/d ln V is −6.33 eV and its dE/dP is 49.0 meV per GPa."]}, "run_times": {"this_property": ["r²SCAN relaxation in a fixed cell, 5 runs (72 atoms, 4×4×4 k-mesh): from 33 s (1 step) to 84 s (5 steps) on 16 vCPUs (AMD EPYC), summing to 4.6 min.", "r²SCAN single point with band energies, 3 runs (72 atoms, 16 k-points, bands at 31 k-points): 30 to 36 s each on 16 vCPUs (AMD EPYC), summing to 1.7 min.", "Together these used 1.7 vCPU-hours."]}}